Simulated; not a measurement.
{"material": "amorphous MgO on SiGe₃", "family": "amorphous insulators on silicon, germanium and other cubic channels", "design": {"channel": "SiGe3", "host": "Mg", "guest": null, "share": 0.4, "nitrogen": 0}, "what": "one periodic stack of amorphous MgO and SiGe₃(001), with two interfaces", "formula": "Mg78Ge64O94Si24", "method": "A stack is periodic, with two abrupt interfaces on SiGe₃(001), and has no native oxide, interlayer, hydrogen or fixed charge. The insulator has just enough extra anions to take the electrons of the faces' cut bonds. The channel is an unstrained, ordered cell of eight atoms, and not a random alloy. The insulator was melted and quenched between the faces by the learned potential PET-MAD, with every mass set to 25 u, under restraints that keep the channel whole, its back bonds free of anions, the anions apart and the film unpolarised. Then r²SCAN relaxed it for up to about eight steps at one k-point, with the channel's inner planes held, and lined up the two sides by the potentials at their atoms. The insulator's edges are medians over 6 cells of the glass alone, which PET-MAD quenched and r²SCAN relaxed. They are from PBE0 with 1/ε∞ of exact exchange, in one snapshot of PET-MAD's zero-point and 300 K vibrations. The channel's edges are HSE06's at r²SCAN's lattice, with the valence edge raised as spin–orbit coupling raises r²SCAN's. The code is our DFT code, but for the channel's lattice and spin–orbit shift and the glass's ε∞, which are VASP's.", "check_against_measurements": {"summary": "This method failed its check, against internal photoemission from one group on 12 channels and photoemission from seven groups on silicon. Between channels, a change in the insulator's conduction edge over the channel's valence edge was 0.68 eV off (root mean square), where 0.5 was allowed and predicting no change gives 0.70. A change of insulator was 0.69 eV off for electrons, against 0.64, and 0.87 for holes, against 0.92. Without silica, both were about twice as far off as predicting no change. Against internal photoemission, the conduction edges of insulators other than silica lay 0.5 eV too low on silicon, on average, and 0.5 eV too high on germanium. Barriers for holes were 0.7 eV too high on average, and Al₂O₃'s and HfO₂'s on silicon 0.9 to 2.3 eV too high. Nine of the alloy channels weren't compared, SiGe among them. The channel's gap, which the barrier for electrons subtracts, is unchecked, as are the density, the permittivity and the bonds.", "properties": {}}, "caveats": ["The potential feels no long-range field, and it sets where the ions near the interface end up, and so the interface's dipole. Melting eight pairs again in r²SCAN moved their mean barriers by up to 0.7 eV, and the standard errors leave that out.", "A stack has a gap if r²SCAN gives it over 0.3 eV at its one k-point. The others are averaged in, and the mean is unsound if they are the majority.", "By our own rule, a cell is partly crystallised if its cations' strongest Bragg peak is over half a perfect crystal's. Glassy ones have 0.15 to 0.4 of it, and some lie between.", "The hybrid's gaps of these glasses can miss those of real films by about 2 eV either way. Silica's is 9.9 eV against a measured 8.9 (Afanas'ev and Stesmans, 2000)."], "this_stack": {"electron_barrier_ev": 1.627, "hole_barrier_ev": 3.216, "r2scan_gap_at_one_k_point_ev": 1.232}, "mean_of_all_stacks": {"electron_barrier_ev": 1.862, "hole_barrier_ev": 2.981, "percent_with_a_gap": 100.0}, "partly_crystallised": false, "strongest_bragg_peak_of_the_cations": 0.182, "mean_atom_of_the_channel_faces": {"bonds_to_insulator_anions": 2.125, "bonds_to_insulator_cations": 0.312, "bonds_along_the_face": 0.0, "share_with_under_four_bonds": 0.0}, "largest_force_left_ev_angstrom": 0.071, "quench_ps": 13.8, "structure_from_learned_potential": {"lattice_angstrom": [[11.229, 0.0, 0.0], [0.0, 11.229, 0.0], [0.0, 0.0, 32.166]], "sites_fractional": [["Ge", 0.9871, 0.993, 0.4326], ["Ge", 0.2735, 0.2814, 0.4337], ["Ge", 0.9783, 0.4806, 0.4297], ["Ge", 0.2765, 0.7629, 0.4315], ["Ge", 0.4873, 0.9806, 0.4348], ["Ge", 0.7764, 0.2547, 0.4387], ["Ge", 0.5274, 0.5144, 0.4358], ["Ge", 0.7469, 0.768, 0.4425], ["Ge", 0.3707, 0.1229, 0.3935], ["Ge", 0.3883, 0.6223, 0.3903], ["Ge", 0.8779, 0.1281, 0.3889], ["Ge", 0.8672, 0.6355, 0.3941], ["Si", 0.1294, 0.3802, 0.39], ["Si", 0.1278, 0.8755, 0.3923], ["Si", 0.6363, 0.373, 0.3948], ["Si", 0.6299, 0.8787, 0.3918], ["Si", 0.2482, 0.9996, 0.3499], ["Si", 0.2528, 0.5032, 0.3491], ["Si", 0.7498, 0.0017, 0.3491], ["Si", 0.7506, 0.501, 0.3507], ["Ge", 0.0066, 0.2541, 0.3479], ["Ge", 0.0026, 0.7507, 0.3502], ["Ge", 0.5041, 0.2507, 0.3518], ["Ge", 0.5075, 0.7546, 0.3484], ["Ge", 0.1264, 0.1236, 0.3055], ["Ge", 0.3736, 0.3764, 0.3055], ["Ge", 0.1264, 0.6236, 0.3055], ["Ge", 0.3736, 0.8764, 0.3055], ["Ge", 0.6264, 0.1236, 0.3055], ["Ge", 0.8736, 0.3764, 0.3055], ["Ge", 0.6264, 0.6236, 0.3055], ["Ge", 0.8736, 0.8764, 0.3055], ["Ge", 0.0014, 0.9986, 0.2609], ["Ge", 0.2486, 0.2514, 0.2609], ["Ge", 0.0014, 0.4986, 0.2609], ["Ge", 0.2486, 0.7514, 0.2609], ["Ge", 0.5014, 0.9986, 0.2609], ["Ge", 0.7486, 0.2514, 0.2609], ["Ge", 0.5014, 0.4986, 0.2609], ["Ge", 0.7486, 0.7514, 0.2609], ["Ge", 0.3736, 0.1236, 0.2172], ["Ge", 0.3736, 0.6236, 0.2172], ["Ge", 0.8736, 0.1236, 0.2172], ["Ge", 0.8736, 0.6236, 0.2172], ["Si", 0.1264, 0.3764, 0.2172], ["Si", 0.1264, 0.8764, 0.2172], ["Si", 0.6264, 0.3764, 0.2172], ["Si", 0.6264, 0.8764, 0.2172], ["Si", 0.2486, 0.9986, 0.1746], ["Si", 0.2486, 0.4986, 0.1746], ["Si", 0.7486, 0.9986, 0.1746], ["Si", 0.7486, 0.4986, 0.1746], ["Ge", 0.0014, 0.2514, 0.1745], ["Ge", 0.0014, 0.7514, 0.1745], ["Ge", 0.5014, 0.2514, 0.1745], ["Ge", 0.5014, 0.7514, 0.1745], ["Ge", 0.1264, 0.1236, 0.1309], ["Ge", 0.3736, 0.3764, 0.1309], ["Ge", 0.1264, 0.6236, 0.1309], ["Ge", 0.3736, 0.8764, 0.1309], ["Ge", 0.6264, 0.1236, 0.1309], ["Ge", 0.8736, 0.3764, 0.1309], ["Ge", 0.6264, 0.6236, 0.1309], ["Ge", 0.8736, 0.8764, 0.1309], ["Ge", 0.001, 0.9979, 0.0855], ["Ge", 0.2583, 0.243, 0.0869], ["Ge", 0.0035, 0.4961, 0.085], ["Ge", 0.2477, 0.753, 0.0834], ["Ge", 0.5134, 0.9906, 0.0838], ["Ge", 0.7521, 0.2511, 0.0863], ["Ge", 0.4952, 0.5052, 0.0861], ["Ge", 0.7619, 0.7442, 0.0854], ["Ge", 0.3864, 0.1181, 0.0416], ["Ge", 0.3615, 0.6173, 0.0375], ["Ge", 0.8741, 0.122, 0.0419], ["Ge", 0.8911, 0.6259, 0.038], ["Si", 0.1367, 0.3703, 0.0452], ["Si", 0.1305, 0.8857, 0.0395], ["Si", 0.6342, 0.388, 0.0473], ["Si", 0.651, 0.8706, 0.0398], ["Si", 0.2448, 0.02, 0.9976], ["Si", 0.2645, 0.456, 0.9954], ["Si", 0.779, 0.9899, 0.9936], ["Si", 0.7294, 0.5238, 0.0019], ["Ge", 0.0349, 0.2239, 0.0035], ["Ge", 0.048, 0.7389, 0.9913], ["Ge", 0.5046, 0.2719, 0.0048], ["Ge", 0.522, 0.7313, 0.0015], ["O", 0.0663, 0.2776, 0.8593], ["O", 0.4356, 0.2838, 0.6373], ["Mg", 0.0656, 0.4906, 0.7604], ["O", 0.7689, 0.1685, 0.4853], ["Mg", 0.4881, 0.0757, 0.5335], ["Mg", 0.5945, 0.3386, 0.6357], ["Mg", 0.5837, 0.4581, 0.8555], ["Mg", 0.9942, 0.487, 0.6813], ["O", 0.4851, 0.5264, 0.7248], ["O", 0.6669, 0.8975, 0.7267], ["Mg", 0.4264, 0.3505, 0.5012], ["O", 0.3214, 0.2415, 0.9065], ["O", 0.4326, 0.0248, 0.634], ["O", 0.5237, 0.2542, 0.5379], ["Mg", 0.6374, 0.1735, 0.9117], ["Mg", 0.1406, 0.7888, 0.5803], ["Mg", 0.7414, 0.9929, 0.5007], ["Mg", 0.9028, 0.1969, 0.8512], ["Mg", 0.3979, 0.2259, 0.851], ["O", 0.1774, 0.8181, 0.7997], ["O", 0.2074, 0.1097, 0.7649], ["Mg", 0.9356, 0.1679, 0.5212], ["O", 0.8049, 0.5803, 0.547], ["O", 0.2274, 0.5696, 0.7622], ["O", 0.322, 0.3055, 0.8055], ["Mg", 0.5407, 0.3581, 0.7264], ["O", 0.8671, 0.4607, 0.7253], ["Mg", 0.1108, 0.2114, 0.6126], ["Mg", 0.322, 0.7125, 0.7795], ["O", 0.7259, 0.997, 0.6501], ["O", 0.7306, 0.7709, 0.9209], ["Mg", 0.8472, 0.7562, 0.5422], ["Mg", 0.269, 0.9482, 0.7524], ["Mg", 0.5386, 0.9977, 0.8359], ["O", 0.7751, 0.6898, 0.6802], ["O", 0.6834, 0.0417, 0.9612], ["O", 0.2755, 0.6771, 0.5615], ["Mg", 0.6909, 0.2291, 0.5447], ["Mg", 0.0384, 0.4547, 0.8516], ["O", 0.4354, 0.8871, 0.5564], ["O", 0.0167, 0.7568, 0.5356], ["O", 0.1863, 0.9331, 0.541], ["Mg", 0.0707, 0.7811, 0.7525], ["Mg", 0.6526, 0.8294, 0.6708], ["O", 0.0508, 0.061, 0.4779], ["O", 0.333, 0.4335, 0.5449], ["O", 0.9971, 0.2511, 0.9501], ["Mg", 0.7521, 0.4856, 0.6768], ["O", 0.9357, 0.1613, 0.6282], ["O", 0.8479, 0.3104, 0.5454], ["Mg", 0.2363, 0.5211, 0.5932], ["Mg", 0.0169, 0.0758, 0.6752], ["Mg", 0.5704, 0.5759, 0.7749], ["O", 0.9763, 0.9036, 0.6754], ["Mg", 0.2172, 0.5923, 0.7022], ["O", 0.9763, 0.719, 0.942], ["O", 0.5346, 0.1223, 0.788], ["O", 0.8729, 0.9043, 0.4576], ["Mg", 0.3017, 0.8982, 0.836], ["O", 0.9457, 0.5262, 0.806], ["Mg", 0.1781, 0.2551, 0.722], ["O", 0.3684, 0.2871, 0.7184], ["O", 0.3876, 0.3801, 0.9881], ["O", 0.1679, 0.5695, 0.8659], ["O", 0.4869, 0.7773, 0.9486], ["O", 0.5478, 0.6675, 0.5586], ["Mg", 0.3741, 0.8921, 0.672], ["O", 0.8979, 0.8347, 0.7639], ["O", 0.4292, 0.5912, 0.8111], ["O", 0.6169, 0.4087, 0.7874], ["O", 0.6956, 0.9212, 0.8208], ["O", 0.8868, 0.1194, 0.7149], ["Mg", 0.8416, 0.9474, 0.7174], ["O", 0.7014, 0.2194, 0.6102], ["Mg", 0.8836, 0.7789, 0.6432], ["Mg", 0.1539, 0.2879, 0.9154], ["Mg", 0.1202, 0.6279, 0.5142], ["O", 0.7173, 0.796, 0.5008], ["O", 0.4143, 0.8722, 0.7872], ["Mg", 0.3688, 0.1464, 0.6729], ["Mg", 0.3421, 0.6037, 0.8656], ["O", 0.7865, 0.4761, 0.9597], ["Mg", 0.3748, 0.0695, 0.9103], ["Mg", 0.9094, 0.4534, 0.5182], ["O", 0.402, 0.3728, 0.4403], ["Mg", 0.0227, 0.9232, 0.5178], ["O", 0.2289, 0.8058, 0.7142], ["Mg", 0.89, 0.8504, 0.9116], ["Mg", 0.9583, 0.5705, 0.5922], ["O", 0.8889, 0.4605, 0.6336], ["O", 0.885, 0.003, 0.542], ["O", 0.4694, 0.5244, 0.8989], ["Mg", 0.7973, 0.4432, 0.7835], ["Mg", 0.1062, 0.5774, 0.9248], ["Mg", 0.3505, 0.4572, 0.7774], ["O", 0.3013, 0.9663, 0.955], ["Mg", 0.839, 0.6112, 0.9195], ["Mg", 0.8176, 0.032, 0.5972], ["O", 0.3174, 0.5617, 0.6488], ["Mg", 0.3969, 0.7519, 0.6007], ["O", 0.1754, 0.1533, 0.6682], ["Mg", 0.6161, 0.9022, 0.9284], ["O", 0.6505, 0.6312, 0.4484], ["O", 0.1883, 0.6919, 0.968], ["O", 0.2839, 0.7756, 0.8786], ["Mg", 0.6822, 0.6208, 0.5968], ["Mg", 0.1946, 0.109, 0.5193], ["O", 0.4951, 0.7665, 0.6532], ["Mg", 0.8605, 0.6535, 0.7338], ["O", 0.6211, 0.6106, 0.9834], ["O", 0.8026, 0.2252, 0.9007], ["O", 0.7158, 0.5649, 0.8732], ["Mg", 0.5905, 0.0688, 0.6179], ["O", 0.3312, 0.1274, 0.5565], ["Mg", 0.5996, 0.6423, 0.9168], ["Mg", 0.3086, 0.7957, 0.938], ["Mg", 0.4061, 0.5854, 0.532], ["Mg", 0.3148, 0.835, 0.5165], ["Mg", 0.8616, 0.3067, 0.6049], ["Mg", 0.1135, 0.7322, 0.8501], ["O", 0.1542, 0.1274, 0.9845], ["Mg", 0.3167, 0.9854, 0.5897], ["Mg", 0.17, 0.353, 0.5418], ["O", 0.5171, 0.5062, 0.4918], ["O", 0.0331, 0.7042, 0.6224], ["O", 0.7594, 0.7866, 0.5953], ["O", 0.2467, 0.2585, 0.4873], ["Mg", 0.1212, 0.8067, 0.6651], ["Mg", 0.6436, 0.2448, 0.8104], ["Mg", 0.606, 0.8443, 0.5576], ["Mg", 0.9039, 0.1026, 0.9265], ["O", 0.5432, 0.0264, 0.8961], ["O", 0.6751, 0.3141, 0.69], ["O", 0.5526, 0.2632, 0.9536], ["Mg", 0.9115, 0.2522, 0.7516], ["O", 0.8185, 0.2649, 0.8021], ["O", 0.9192, 0.0207, 0.873], ["O", 0.8949, 0.9583, 0.9644], ["O", 0.9623, 0.4927, 0.9038], ["O", 0.2511, 0.6994, 0.4811], ["O", 0.3524, 0.0543, 0.8494], ["O", 0.2509, 0.8524, 0.6253], ["O", 0.025, 0.5314, 0.4778], ["O", 0.9362, 0.7661, 0.8568], ["O", 0.0814, 0.2053, 0.5511], ["Mg", 0.8731, 0.3622, 0.927], ["O", 0.1495, 0.4234, 0.6941], ["Mg", 0.8717, 0.9124, 0.8284], ["O", 0.6485, 0.0253, 0.5599], ["O", 0.0667, 0.3135, 0.7654], ["Mg", 0.5296, 0.9754, 0.7518], ["Mg", 0.4842, 0.5928, 0.6683], ["Mg", 0.2979, 0.3816, 0.6609], ["O", 0.8803, 0.3704, 0.456], ["Mg", 0.3745, 0.171, 0.7659], ["O", 0.7327, 0.641, 0.7795], ["O", 0.6166, 0.5111, 0.637], ["O", 0.3956, 0.0191, 0.7165], ["Mg", 0.8327, 0.639, 0.8338], ["Mg", 0.3794, 0.2811, 0.5806], ["O", 0.2155, 0.3471, 0.6061], ["O", 0.3739, 0.8772, 0.4558], ["Mg", 0.7158, 0.8142, 0.7758], ["Mg", 0.6523, 0.6155, 0.5101], ["Mg", 0.7706, 0.168, 0.6712], ["O", 0.5602, 0.2839, 0.8645], ["O", 0.0752, 0.4993, 0.5558], ["Mg", 0.1605, 0.2296, 0.8086], ["O", 0.1983, 0.445, 0.9507], ["O", 0.034, 0.6399, 0.7155], ["Mg", 0.4335, 0.3667, 0.9252], ["O", 0.5608, 0.021, 0.4802]]}, "structure_after_r2scan": {"lattice_angstrom": [[11.229, 0.0, 0.0], [0.0, 11.229, 0.0], [0.0, 0.0, 32.166]], "sites_fractional": [["Ge", 0.9742, 0.9909, 0.4324], ["Ge", 0.2628, 0.2815, 0.4329], ["Ge", 0.9699, 0.4797, 0.4305], ["Ge", 0.2654, 0.7629, 0.4321], ["Ge", 0.4741, 0.9802, 0.4348], ["Ge", 0.766, 0.2559, 0.4378], ["Ge", 0.5152, 0.5145, 0.4362], ["Ge", 0.7349, 0.7675, 0.4429], ["Ge", 0.3627, 0.1238, 0.3934], ["Ge", 0.38, 0.6247, 0.3911], ["Ge", 0.8697, 0.1283, 0.3887], ["Ge", 0.8608, 0.6359, 0.3953], ["Si", 0.1209, 0.3816, 0.3902], ["Si", 0.1191, 0.875, 0.393], ["Si", 0.6272, 0.3752, 0.3956], ["Si", 0.6202, 0.8795, 0.3927], ["Si", 0.2443, 0.9971, 0.3497], ["Si", 0.2492, 0.5017, 0.349], ["Si", 0.745, 0.9986, 0.3489], ["Si", 0.7473, 0.4998, 0.3509], ["Ge", 0.0031, 0.2517, 0.3477], ["Ge", 0.9984, 0.7473, 0.35], ["Ge", 0.5009, 0.2498, 0.3515], ["Ge", 0.5039, 0.7525, 0.3483], ["Ge", 0.1264, 0.1236, 0.3055], ["Ge", 0.3736, 0.3764, 0.3055], ["Ge", 0.1264, 0.6236, 0.3055], ["Ge", 0.3736, 0.8764, 0.3055], ["Ge", 0.6264, 0.1236, 0.3055], ["Ge", 0.8736, 0.3764, 0.3055], ["Ge", 0.6264, 0.6236, 0.3055], ["Ge", 0.8736, 0.8764, 0.3055], ["Ge", 0.0014, 0.9986, 0.2609], ["Ge", 0.2486, 0.2514, 0.2609], ["Ge", 0.0014, 0.4986, 0.2609], ["Ge", 0.2486, 0.7514, 0.2609], ["Ge", 0.5014, 0.9986, 0.2609], ["Ge", 0.7486, 0.2514, 0.2609], ["Ge", 0.5014, 0.4986, 0.2609], ["Ge", 0.7486, 0.7514, 0.2609], ["Ge", 0.3736, 0.1236, 0.2172], ["Ge", 0.3736, 0.6236, 0.2172], ["Ge", 0.8736, 0.1236, 0.2172], ["Ge", 0.8736, 0.6236, 0.2172], ["Si", 0.1264, 0.3764, 0.2172], ["Si", 0.1264, 0.8764, 0.2172], ["Si", 0.6264, 0.3764, 0.2172], ["Si", 0.6264, 0.8764, 0.2172], ["Si", 0.2486, 0.9986, 0.1746], ["Si", 0.2486, 0.4986, 0.1746], ["Si", 0.7486, 0.9986, 0.1746], ["Si", 0.7486, 0.4986, 0.1746], ["Ge", 0.0014, 0.2514, 0.1745], ["Ge", 0.0014, 0.7514, 0.1745], ["Ge", 0.5014, 0.2514, 0.1745], ["Ge", 0.5014, 0.7514, 0.1745], ["Ge", 0.1264, 0.1236, 0.1309], ["Ge", 0.3736, 0.3764, 0.1309], ["Ge", 0.1264, 0.6236, 0.1309], ["Ge", 0.3736, 0.8764, 0.1309], ["Ge", 0.6264, 0.1236, 0.1309], ["Ge", 0.8736, 0.3764, 0.1309], ["Ge", 0.6264, 0.6236, 0.1309], ["Ge", 0.8736, 0.8764, 0.1309], ["Ge", 0.9976, 0.0004, 0.0859], ["Ge", 0.2558, 0.2443, 0.0871], ["Ge", 0.9999, 0.4982, 0.0857], ["Ge", 0.2446, 0.7528, 0.0843], ["Ge", 0.5103, 0.9933, 0.0844], ["Ge", 0.7491, 0.2529, 0.087], ["Ge", 0.4917, 0.5069, 0.0866], ["Ge", 0.7581, 0.7461, 0.0859], ["Ge", 0.3817, 0.1189, 0.0412], ["Ge", 0.3552, 0.6184, 0.0378], ["Ge", 0.8666, 0.1229, 0.042], ["Ge", 0.8829, 0.6249, 0.0384], ["Si", 0.13, 0.3707, 0.046], ["Si", 0.1251, 0.8847, 0.0409], ["Si", 0.627, 0.3866, 0.0477], ["Si", 0.6445, 0.8717, 0.0405], ["Si", 0.2353, 0.0205, 0.9994], ["Si", 0.2553, 0.4581, 0.9966], ["Si", 0.767, 0.9928, 0.9939], ["Si", 0.7193, 0.5238, 0.003], ["Ge", 0.0261, 0.2264, 0.0045], ["Ge", 0.0348, 0.7427, 0.9925], ["Ge", 0.4949, 0.2755, 0.005], ["Ge", 0.5139, 0.7333, 0.0031], ["O", 0.045, 0.2826, 0.86], ["O", 0.4084, 0.2866, 0.6376], ["Mg", 0.0366, 0.4921, 0.76], ["O", 0.7511, 0.1696, 0.4842], ["Mg", 0.464, 0.0803, 0.5329], ["Mg", 0.5658, 0.3447, 0.6359], ["Mg", 0.5655, 0.4607, 0.8556], ["Mg", 0.9665, 0.4913, 0.6812], ["O", 0.4539, 0.5282, 0.7261], ["O", 0.6408, 0.9017, 0.7279], ["Mg", 0.404, 0.3559, 0.5014], ["O", 0.3041, 0.2454, 0.9073], ["O", 0.4035, 0.0283, 0.6343], ["O", 0.4993, 0.2585, 0.538], ["Mg", 0.6232, 0.1744, 0.9119], ["Mg", 0.1139, 0.7921, 0.5809], ["Mg", 0.72, 0.9951, 0.5003], ["Mg", 0.8821, 0.2001, 0.8505], ["Mg", 0.3763, 0.2289, 0.8507], ["O", 0.1523, 0.8214, 0.8013], ["O", 0.1812, 0.1124, 0.7665], ["Mg", 0.9118, 0.1703, 0.5211], ["O", 0.7822, 0.5852, 0.5487], ["O", 0.1971, 0.5753, 0.7631], ["O", 0.2983, 0.3097, 0.8057], ["Mg", 0.5085, 0.3601, 0.7259], ["O", 0.8409, 0.4614, 0.7261], ["Mg", 0.0826, 0.2161, 0.6116], ["Mg", 0.2961, 0.717, 0.7797], ["O", 0.6929, 0.0036, 0.6504], ["O", 0.7147, 0.772, 0.9229], ["Mg", 0.8242, 0.7618, 0.5434], ["Mg", 0.2405, 0.952, 0.7529], ["Mg", 0.5182, 0.9998, 0.8367], ["O", 0.7463, 0.6941, 0.6803], ["O", 0.6667, 0.0425, 0.9631], ["O", 0.2484, 0.6804, 0.5622], ["Mg", 0.6659, 0.2321, 0.5446], ["Mg", 0.0175, 0.4606, 0.8521], ["O", 0.4104, 0.8908, 0.5572], ["O", 0.9934, 0.7595, 0.5352], ["O", 0.1621, 0.9362, 0.5414], ["Mg", 0.0464, 0.7795, 0.754], ["Mg", 0.6239, 0.8373, 0.6713], ["O", 0.0312, 0.0616, 0.4782], ["O", 0.3071, 0.4393, 0.5441], ["O", 0.9882, 0.2526, 0.951], ["Mg", 0.724, 0.4872, 0.6776], ["O", 0.9079, 0.1639, 0.6269], ["O", 0.8229, 0.3135, 0.5452], ["Mg", 0.2096, 0.5239, 0.5935], ["Mg", 0.9862, 0.0805, 0.6741], ["Mg", 0.5434, 0.579, 0.7751], ["O", 0.9456, 0.9085, 0.6752], ["Mg", 0.1889, 0.5944, 0.7025], ["O", 0.9622, 0.722, 0.9433], ["O", 0.5095, 0.1256, 0.7883], ["O", 0.8597, 0.9017, 0.4577], ["Mg", 0.279, 0.9021, 0.8368], ["O", 0.9205, 0.5292, 0.807], ["Mg", 0.1497, 0.257, 0.7221], ["O", 0.3386, 0.2885, 0.7182], ["O", 0.3777, 0.3826, 0.9884], ["O", 0.1497, 0.572, 0.867], ["O", 0.4739, 0.777, 0.9505], ["O", 0.523, 0.6725, 0.559], ["Mg", 0.3444, 0.8965, 0.6722], ["O", 0.873, 0.8374, 0.765], ["O", 0.4028, 0.5973, 0.8112], ["O", 0.5919, 0.4144, 0.7893], ["O", 0.6747, 0.9203, 0.8234], ["O", 0.8586, 0.1252, 0.7145], ["Mg", 0.816, 0.9527, 0.7187], ["O", 0.6728, 0.2269, 0.6105], ["Mg", 0.8553, 0.7823, 0.6437], ["Mg", 0.1389, 0.2981, 0.9147], ["Mg", 0.1009, 0.6317, 0.5156], ["O", 0.6978, 0.8, 0.5008], ["O", 0.3888, 0.8754, 0.7875], ["Mg", 0.3393, 0.1494, 0.6727], ["Mg", 0.3237, 0.6084, 0.8664], ["O", 0.7728, 0.4755, 0.9604], ["Mg", 0.3589, 0.0731, 0.9112], ["Mg", 0.8888, 0.4561, 0.5189], ["O", 0.3916, 0.3723, 0.4401], ["Mg", 0.9991, 0.9256, 0.5177], ["O", 0.1991, 0.81, 0.7152], ["Mg", 0.8726, 0.8514, 0.9123], ["Mg", 0.9297, 0.5733, 0.5927], ["O", 0.8601, 0.4628, 0.6342], ["O", 0.8605, 0.0043, 0.5422], ["O", 0.4525, 0.5275, 0.8993], ["Mg", 0.7712, 0.4484, 0.7842], ["Mg", 0.0915, 0.5808, 0.9262], ["Mg", 0.322, 0.4635, 0.7777], ["O", 0.2885, 0.9684, 0.9561], ["Mg", 0.8246, 0.6126, 0.9197], ["Mg", 0.787, 0.0304, 0.5969], ["O", 0.2889, 0.5645, 0.6495], ["Mg", 0.3707, 0.7558, 0.6011], ["O", 0.1456, 0.1573, 0.668], ["Mg", 0.5997, 0.9038, 0.9297], ["O", 0.6444, 0.6265, 0.4495], ["O", 0.175, 0.695, 0.9697], ["O", 0.2656, 0.7796, 0.8801], ["Mg", 0.6546, 0.6278, 0.5984], ["Mg", 0.1716, 0.1126, 0.5186], ["O", 0.4666, 0.7704, 0.6544], ["Mg", 0.8324, 0.6586, 0.7333], ["O", 0.6109, 0.6113, 0.9857], ["O", 0.7892, 0.225, 0.9021], ["O", 0.6983, 0.5663, 0.8742], ["Mg", 0.5597, 0.0775, 0.6177], ["O", 0.3073, 0.1303, 0.5562], ["Mg", 0.5838, 0.643, 0.9178], ["Mg", 0.2951, 0.7975, 0.9393], ["Mg", 0.3798, 0.592, 0.5309], ["Mg", 0.2917, 0.8402, 0.517], ["Mg", 0.8329, 0.3102, 0.6047], ["Mg", 0.0931, 0.7342, 0.8514], ["O", 0.1409, 0.1246, 0.9876], ["Mg", 0.2897, 0.9888, 0.5895], ["Mg", 0.1449, 0.3582, 0.5407], ["O", 0.4951, 0.5128, 0.4919], ["O", 0.0038, 0.7083, 0.6227], ["O", 0.733, 0.7944, 0.5957], ["O", 0.231, 0.2596, 0.4862], ["Mg", 0.0915, 0.811, 0.6658], ["Mg", 0.6184, 0.2489, 0.81], ["Mg", 0.581, 0.8497, 0.5577], ["Mg", 0.8976, 0.1049, 0.926], ["O", 0.5273, 0.0285, 0.8972], ["O", 0.645, 0.3179, 0.6908], ["O", 0.541, 0.2657, 0.9537], ["Mg", 0.8826, 0.2601, 0.7505], ["O", 0.7929, 0.2681, 0.8024], ["O", 0.9052, 0.0224, 0.8725], ["O", 0.8815, 0.9619, 0.964], ["O", 0.9493, 0.494, 0.9059], ["O", 0.2375, 0.6996, 0.4819], ["O", 0.3347, 0.0561, 0.8508], ["O", 0.2221, 0.8564, 0.6259], ["O", 0.0155, 0.5257, 0.4794], ["O", 0.9154, 0.7658, 0.8581], ["O", 0.0581, 0.21, 0.5498], ["Mg", 0.8606, 0.3623, 0.9279], ["O", 0.1207, 0.4263, 0.6947], ["Mg", 0.8525, 0.9126, 0.8287], ["O", 0.624, 0.031, 0.5602], ["O", 0.0393, 0.3157, 0.7659], ["Mg", 0.5012, 0.9787, 0.7516], ["Mg", 0.4549, 0.5971, 0.6694], ["Mg", 0.2684, 0.3836, 0.6608], ["O", 0.8697, 0.3699, 0.4561], ["Mg", 0.3478, 0.173, 0.7654], ["O", 0.7064, 0.6442, 0.7798], ["O", 0.5881, 0.517, 0.6384], ["O", 0.3668, 0.0234, 0.7171], ["Mg", 0.8086, 0.6436, 0.8337], ["Mg", 0.3524, 0.2845, 0.5805], ["O", 0.1904, 0.3497, 0.6057], ["O", 0.3598, 0.8786, 0.4564], ["Mg", 0.6897, 0.8184, 0.7769], ["Mg", 0.6311, 0.6196, 0.5112], ["Mg", 0.7398, 0.1717, 0.671], ["O", 0.5394, 0.2865, 0.8655], ["O", 0.0494, 0.5032, 0.5575], ["Mg", 0.1356, 0.2348, 0.8086], ["O", 0.1856, 0.4497, 0.9524], ["O", 0.0052, 0.6431, 0.7156], ["Mg", 0.4224, 0.3668, 0.9244], ["O", 0.5426, 0.0221, 0.4811]]}, "definitions": "The barrier for holes is the channel's valence edge less the insulator's, and that for electrons is the insulator's conduction edge less the channel's. By our own rule, the glass's valence edge passes over one filled level for every 20 anions, which in oxides usually puts it 0.2 to 0.7 eV under the highest, and with nitrogen can put it further. Its conduction edge passes over up to as many empty levels that are spread over fewer than ten atoms.", "run_times": ["r²SCAN and HSE06 on the channel's crystal in our DFT code (8 atoms): 227 s on 16 vCPUs (AMD EPYC).", "melt, quench and vibrations of the glass with PET-MAD, 6 runs (132 atoms): 2,167 to 2,276 s each on 4 vCPUs (AMD EPYC).", "r²SCAN relaxation of the glass in our DFT code, 6 runs (132 atoms): 111 to 925 s each on 16 vCPUs (AMD EPYC, Intel Xeon).", "levels of the glass in our DFT code, once with HSE06 and twice with dielectric-dependent PBE0, 6 runs (132 atoms): 323 to 548 s each on 16 vCPUs (AMD EPYC).", "melt and quench of the insulator on the channel with PET-MAD, 10 runs (260 atoms): 792 to 1,871 s each on 16 vCPUs (AMD EPYC, Intel Xeon).", "r²SCAN relaxation of the stack in our DFT code, 10 runs (260 atoms): 180 to 629 s each on 16 vCPUs (AMD EPYC, Intel Xeon)."]}